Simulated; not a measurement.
{"formula": "Pt5Cu2Ge", "space_group": "Pbam", "property": "plasma frequency and Fermi velocity", "method": {"name": "r²SCAN", "program": "The DFT code and BoltzTraP2 26.3.1", "known_error": "In our tests on 28 metals, its plasma frequencies missed the measured ones by 13% in the median and were mostly too high, most of all in the magnets Fe and FeSn, at 1.7 and 2.6 times the measured."}, "notes": ["BoltzTraP2 interpolated the bands from 7407 irreducible k-points. The sums over the Fermi surface are at 300 K, without spin–orbit coupling. The plasma frequency is Drude's, unscreened. All electrons are taken to have one mean free path λ, which isn't calculated. Correlations that make electrons heavier are left out."], "structure": {"cell": {"a": 5.409, "b": 10.513, "c": 4.02}, "sites": [["Pt", "2a", 0, 0, 0], ["Pt", "4g", 0.067, 0.2626, 0], ["Pt", "4h", 0.1978, 0.6067, 0.5], ["Cu", "4h", 0.1811, 0.8598, 0.5], ["Ge", "2c", 0, 0.5, 0]], "relaxed_in": "r²SCAN", "starting_structure": "a calculated one from the Alexandria database"}, "values": {"plasma_frequency_eV": 3.88, "rms_fermi_velocity_1e5_m_per_s": 3.51, "resistivity_times_mean_free_path_1e-16_ohm_m2": 13.1, "lowest_plasma_frequency_eV": 3.55, "highest_plasma_frequency_eV": 4.16, "resistivity_times_mean_free_path_along_best_axis_1e-16_ohm_m2": 12.6, "resistivity_times_mean_free_path_along_worst_axis_1e-16_ohm_m2": 13.4}, "ground_state": {"method": "r²SCAN", "program": "dft", "energy_above_hull_meV_per_atom": 11, "magnetic_order": "none"}, "notes_on_the_results": {"notes": ["The plasma frequency is 4.16 eV along b, 3.91 along a and 3.55 along c, with a root mean square of 3.88. On their own k-mesh, these sums have 0.67 states per eV and atom at the Fermi level.", "The resistivity times λ is 12.6 × 10⁻¹⁶ Ω m² along b, 13.3 along a and 13.4 along c, with a harmonic mean of 13.1."]}, "run_times": {"this_property": ["r²SCAN single point with band energies, 25 runs (16 atoms, 192 k-points): from 16 s (bands at 64 k-points) to 86 s (bands at 673 k-points) on 16 vCPUs, summing to 13 min.", "BoltzTraP2, band interpolation and Boltzmann transport, 5 runs (16 atoms, 9 bands): from 5 s (64 irreducible k-points) to 61 s (2,699 irreducible k-points) on 4 vCPUs (AMD EPYC), summing to 94 s.", "BoltzTraP2, band interpolation and Boltzmann transport (16 atoms, 9 bands, 7,407 irreducible k-points): 3.8 min on 32 vCPUs (AMD EPYC).", "Together these used 5.6 vCPU-hours."]}}